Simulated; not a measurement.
{"formula": "Ba2Sr2Zn", "space_group": "I4/mmm", "property": "magnetic moments under pressure", "method": {"name": "r²SCAN, from cells of slightly less and more volume with the shape and atoms relaxed, at 0 K", "program": "dft", "known_error": "In our tests of r²SCAN on three strongly magnetic metals, the net moment's fall with pressure was within 12% of the measured one in two of them, but three times too small in YFe₂, and in 29 crystals whose d ln m/d ln V was 1 or more, another meta-GGA found no magnetic order in half, and typically differed by a factor of two in the rest."}, "notes": ["The remaining notes are on the crystal's structure and ground state.", "r²SCAN can give a metal moments that are too large, or that the real one lacks, and can choose the wrong order."], "caution": "The crystal's structure or ground state is in some doubt; see the notes after the results.", "values": {"log_moment_slope_with_log_volume": 0.68, "hydrostatic_bulk_modulus_GPa": 13.8}, "structure": {"cell": {"a": 4.188, "c": 28.053}, "sites": [["Ba", "4e", 0, 0, 0.4324], ["Sr", "4e", 0, 0, 0.1932], ["Zn", "2a", 0, 0, 0]], "relaxed_in": "r²SCAN", "starting_structure": "a calculated one from the Alexandria database"}, "ground_state": {"method": "r²SCAN", "program": "dft", "energy_above_hull_meV_per_atom": 7, "magnetic_order": "ferromagnetic", "kind_of_order_is_decided_in_this_method": false}, "notes_on_the_results": {"notes": ["With 2% less and more volume (steps of 0.02 in ln V), and the shape and atoms relaxed, in the same magnetic order, the pressure changes by +0.28 and −0.27 GPa, which is a bulk modulus of 13.8 GPa. Each 1% of volume changes a by 0.30% and c by 0.40%.", "The integral of the spin density's size, which is 0.35 μB per atom, changes by −1.38% when squeezed and by +1.33% when stretched, so d ln m/d ln V is 0.68. The net moment changes by +0.013 and −0.014 μB per formula unit.", "The remaining notes are on the crystal's structure and ground state.", "The magnetic order is undecided, since no order with opposed spins was tried."]}, "run_times": {"this_property": ["r²SCAN relaxation in a fixed cell, 5 runs (5 atoms, 400 k-points, spin-polarised): from 17 s (2 steps) to 30 s (3 steps) on 16 vCPUs (AMD EPYC), summing to 2.0 min."]}}